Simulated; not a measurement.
{"formula": "LaPdIn", "space_group": "P-62m", "property": "a calculation that gave no result", "of": {"calculation": "a search for hops in a learned potential", "settings": {"ion": "In", "by": "vacancy"}}, "method": {"name": "a search for hops in a learned potential, for the crystal as relaxed in r²SCAN", "program": "UPET 0.3.1, and the DFT code"}, "structure": {"cell": {"a": 7.789, "c": 4.147}, "sites": [["La", "3f", 0.4146, 0, 0], ["Pd", "1a", 0, 0, 0], ["Pd", "2d", "1/3", "2/3", 0.5], ["In", "3g", 0.7552, 0, 0.5]], "relaxed_in": "r²SCAN", "starting_structure": "a calculated one from the Open Quantum Materials Database"}, "ground_state": {"method": "r²SCAN", "program": "dft", "energy_above_hull_meV_per_atom": 0, "magnetic_order": "none"}, "notes_on_the_results": {"notes": ["No barrier is given for In by vacancies, since the lowest path that was found between In's own sites needs a hop of 4.15 Å, while Pd's lie 2.82 Å from them, so that a cycle of jumps through those, which isn't tried, may be lower. So DFT had no sound path to calculate. The search ran in the learned potential PET-MAD, in a supercell of 54 atoms that repeats every 11.4 Å, with the crystal's lattice held. The vacancy and its saddles were then relaxed again in a cell of 324 atoms (18.3 Å), whose energies are given. Energies are counted from the vacancy's lowest form. The hops are one of 3.30 Å along ⟨1 −1 0⟩, with its saddle at 0.84 eV; one of 4.15 Å along c, at 2.39 eV; one of 5.30 Å, at 2.60 eV; one of 5.20 Å along ⟨2 −1 0⟩, at 3.42 eV. As the potential relaxes them, without DFT, the hops that it followed to a saddle cross the crystal along c at 2.39 eV, which fails a check and may be far off. That figure doesn't count as a value. Every barrier, place, length and energy here, but the perfect crystal's, comes from structures that the learned potential relaxed and DFT didn't. Within one search, any second potential only recalculates the energies, with no atom moved, and its figures aren't given here."]}, "run_times": {"this_calculation": ["The learned potential PET-MAD, relaxations and nudged elastic bands for a vacancy's hops, then single points of the smaller cell in PET-OMat (53 atoms, at least 4 paths, minima and saddles relaxed again with 323 atoms): 3.8 min on 16 vCPUs (Intel Xeon)."]}}